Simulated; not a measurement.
{"formula": "In(OH)3", "space_group": "R-3", "property": "relaxed structure and ground state", "method": {"name": "LDA", "program": "dft", "in_general": "The crystal is relaxed with density functional theory in a plane-wave PAW code, using LDA, the local density approximation, with spin. DFT starts from a learned potential's guess (PET-MAD or PET-OMat) where that lies near the starting structure, and from the starting structure too where the guess goes far. A few collinear magnetic orders are tried wherever a moment survives, and the relaxation keeps the starting symmetry unless such an order lowers it. All this is at 0 K, for perfectly ordered crystals, without zero-point energy, spin–orbit coupling, a Hubbard U or long-range dispersion forces.", "caveats": ["Its PAW files were made for PBE, and in tests two programs' LDA formation energies typically differed by 0.01 eV per atom, and by 0.02 in oxides.", "The real crystal is cubic, with each H in one of two places at random. This is an ordered model of it."]}, "values": {"volume_Å3_per_atom": 8.47, "density_g_per_cm3": 4.65, "formation_energy_eV_per_atom": -1.547, "band_gap_eV": 2.93, "least_direct_gap_eV": 3.07, "magnetic_order": "none"}, "structure": {"cell": {"a": 11.059, "c": 6.717}, "sites": [["In", "3a", 0, 0, 0], ["In", "9e", 0.5, 0, 0], ["O", "18f", 0.0013, 0.1644, 0.173], ["O", "18f", 0.0567, 0.2751, 0.6122], ["H", "18f", 0.0317, 0.6019, 0.6396], ["H", "18f", 0.0843, 0.8825, 0.7345]], "relaxed_in": "LDA", "starting_structure": "a calculated one from the Materials Project", "before_relaxation": {"space_group": "R-3", "cell": {"a": 11.299, "c": 6.842}, "sites": [["In", "3a", 0, 0, 0], ["In", "9e", 0.5, 0, 0], ["O", "18f", 0.0059, 0.1628, 0.1761], ["O", "18f", 0.0541, 0.2744, 0.6059], ["H", "18f", 0.0256, 0.6002, 0.6485], ["H", "18f", 0.0758, 0.8808, 0.7379]]}}, "notes_on_the_results": {"notes": ["Relaxed In(OH)₃: space group R-3, 28 atoms in the primitive cell, 8.47 Å³ per atom, 4.65 g/cm³", "Neighbours: In1 has 6 O at 2.15 Å [InO₆ octahedron, angles 86 to 94°]. In2 has 6 O (2 at 2.14, 2 at 2.15 and 2 at 2.17 Å) [InO₆ octahedron, angles 86 to 94°]. O1 has 1 H at 1.03 Å and 2 In at 2.14 and 2.15 Å (In–O–In 131°). O2 has 1 H at 1.02 Å and 2 In at 2.15 and 2.17 Å (In–O–In 129°). H1 has 1 O at 1.02 Å, and faces 1 O at 1.65 Å (O–H···O 174°). H2 has 1 O at 1.03 Å, and faces 1 O at 1.53 Å (O–H···O 173°). The shortest In–In distance is 3.90 Å.", "Formation energy: −1.547 eV per atom, from tetragonal In (space group I4/mmm), O₂ molecules and H₂ molecules.", "Magnetism: no moments survive from a start with parallel spins.", "Band gap (LDA): 2.93 eV, indirect, from the zone-boundary point k = (0, 1, 0.5) to Γ. The least direct gap is 3.07 eV, at Γ. Here k is in the reciprocal axes of the conventional cell."]}, "run_times": {"this_calculation": ["The learned potential PET-MAD, first guess at the structure, which DFT may not use (28 atoms): 15 s on 4 vCPUs (AMD EPYC).", "LDA single point, 2 runs (28 atoms): 7 s (32 k-points, spin-polarised) and 11 s (200 k-points) on 4 vCPUs (AMD EPYC).", "LDA relaxation (28 atoms, 32 k-points, 7 steps): 8 s on 4 vCPUs (AMD EPYC).", "LDA single point with band energies, 2 runs (28 atoms, 54 k-points): 6 s (bands at 6 k-points) and 9 s (bands at 40 k-points) on 4 vCPUs (AMD EPYC).", "Together these used 3.7 vCPU-minutes."]}}